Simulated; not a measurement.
{"property": "core-level binding energies and their shifts (XPS)", "molecule": "isobutane", "molecule_name": "isobutane", "structure_from": "One conformer of a single free molecule, which r²SCAN+rVV10 in our DFT code relaxed from the learned potential OrbMol's. Some such vapours are largely dimers, and some of these compounds may never have been made.", "definition": "A binding energy is the energy that takes one electron out of that atom's core shell, with the other electrons relaxed and the nuclei held, as in the main line of an X-ray photoelectron spectrum (XPS). It counts from the vacuum level. A shift is this line less the other, so that a positive one is a higher binding energy. Its initial-state part is the change in the depth of the shell's Kohn–Sham level without a hole, and its final-state part is the rest, which is negative where the hole is better screened. Satellites, multiplets and vibrations are left out.", "method": "Plane-wave PAW DFT in VASP 6.6.1, in r²SCAN, HSE06, RPBE and PBEsol, all on that one structure, with a cutoff of 450 eV, real-space projectors, Gaussian smearing of 0.05 eV and a cube 15 Å wide, with the Coulomb kernel cut off. The PAW files are C and H. Each energy is the difference of two self-consistent total energies, with and without the hole (ΔSCF). The hole is spherical and has no spin, and the rest of the core is frozen. The runs have no spin. The electron leaves the molecule. With a hole the bands' fillings are held, with few or no empty bands, so VASP's warnings of too few bands and of their order are expected. The energy is minimised until a step gains under 3 meV, or for at most 40 steps (twice, if those still gain over 30), in PBEsol from the ground state's orbitals, and then in each other functional from the last one's. That aims at the state which grows out of the ground state, though where the hole pulls an empty level down, electrons can drift into it. Charges are Bader's, from critic2, and count the hole's own. They're only a rough guide to a shift, since a hole makes its atom's basin swell, and the border between two atoms of one element moves easily.", "scale": "The calculation gives only differences, so each functional is made to match one measured line of each element, which no shift depends on: C 1s at 290.84 eV in CH4 gas (as given by Wang and Chong, 2025).", "known_errors": "Our lab check was on free molecules. r²SCAN missed 90 measured shifts between two gases or two atoms of one by 0.14 eV on average, or 7% of their mean size (HSE06 by 0.16 eV, RPBE by 0.21 eV and PBEsol by 0.17 eV), and by 0.8 at most, and had the right sign in 86 of the 86 of 0.2 eV or more. That met our own marks. On the molecules by which we chose the PAW files, r²SCAN's shifts differed on average from those of all-electron PySCF, whose whole core relaxes, by 0.05 eV for C (1%; 10 molecules; 0.03 eV in the final-state part alone). A line also depends on its structure: bonds 0.02 Å shorter moved one molecule's Hf 4f by 0.22 eV.", "second_code": "PySCF repeated the shifts on the same structures, also with a spherical hole that has no spin, but always in the line's own shell, and with the whole core relaxed. Its r²SCAN has all electrons, scalar relativity (X2C), and Dyall's triple-zeta basis, with its core functions on the hole's atom. That missed 84 of our check's measured shifts by 0.14 eV on average, or 7%, where VASP's r²SCAN missed them by 0.13. Its CCSD(T) correlates the valence of a Hartree–Fock state, in which our own script holds the hole as a fixed potential. It has no relativity, and def2-TZVP, which is uncontracted on the hole's atom. That missed 59 of our check's measured shifts by 0.07 eV on average, or 3%, where VASP's r²SCAN missed them by 0.10.", "lines": [{"line": "C 1s", "atom": "C1", "which_is": "C bonded to 3 H and C", "atoms_like_it_with_itself": 3, "bond_lengths_ang": {"H": [1.09, 1.09, 1.09], "C": [1.53]}, "binding_energy_eV": {"r²SCAN": 290.39, "HSE06": 290.4, "RPBE": 290.36, "PBEsol": 290.42}, "shifts": [{"from": "free CH4's C bonded to 4 H", "eV": {"r²SCAN": -0.46, "HSE06": -0.44, "RPBE": -0.48, "PBEsol": -0.42}, "initial-state_part_in_r²SCAN_eV": 0.12, "final-state_part_in_r²SCAN_eV": -0.58}], "that_shift_in_PySCF": {"eV": {"r²SCAN": -0.46, "CCSD(T)": -0.42}}, "in_r²SCAN": {"bader_charge_without_and_with_the_hole_e": [-0.07, -1.1]}}, {"line": "C 1s", "atom": "C2", "which_is": "C bonded to H and 3 C", "atoms_like_it_with_itself": 1, "bond_lengths_ang": {"H": [1.1], "C": [1.53, 1.53, 1.53]}, "binding_energy_eV": {"r²SCAN": 290.66, "HSE06": 290.7, "RPBE": 290.63, "PBEsol": 290.77}, "shifts": [{"from": "free CH4's C bonded to 4 H", "eV": {"r²SCAN": -0.18, "HSE06": -0.14, "RPBE": -0.21, "PBEsol": -0.07}, "initial-state_part_in_r²SCAN_eV": 0.65, "final-state_part_in_r²SCAN_eV": -0.83}], "that_shift_in_PySCF": {"eV": {"r²SCAN": -0.2, "CCSD(T)": -0.26}}, "in_r²SCAN": {"bader_charge_without_and_with_the_hole_e": [0.1, -1.05]}}], "agreement_of_the_functionals": {"shifts_whose_sign_they_agree_on": 1, "shifts_whose_sign_they_disagree_on": 0, "other_shifts_within_0.1_eV_of_zero_in_one_or_more": 1, "their_mean_span": "0.10 eV, or 32% of the shifts' mean size"}, "structure": {"about": "In Å. The atoms with lines are numbered.", "atoms": ["C1 0.00 0.00 0.00", "C2 0.74 1.17 -0.64", "C 2.09 1.39 0.04", "C -0.10 2.44 -0.59", "H 2.64 2.21 -0.43", "H 1.95 1.64 1.09", "H 2.71 0.50 -0.01", "H 0.93 0.92 -1.69", "H 0.59 -0.92 -0.05", "H -0.96 -0.18 -0.49", "H -0.20 0.21 1.05", "H 0.41 3.28 -1.07", "H -0.31 2.72 0.44", "H -1.06 2.30 -1.10"]}, "run_times": ["a molecule's ground state and core hole in PySCF, in r²SCAN, 2 runs (14 atoms): 85 to 106 s each on 16 vCPUs (AMD EPYC, Intel Xeon).", "a molecule's ground state and core hole in PySCF, in CCSD(T), 2 runs (14 atoms): 350 to 385 s each on 16 vCPUs (AMD EPYC, Intel Xeon)."]}